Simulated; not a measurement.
{"formula": "CsK2UF6", "space_group": "R3", "property": "orbital make-up of the electronic states", "method": {"name": "r²SCAN+U (U = 1 eV on uranium), with Löwdin's projections of the states", "program": "dft", "known_error": "We haven't tested it with a U on an f shell, and without a U another choice of orbitals often changes a share by 10 to 60% of itself, and typically moves a centre by 0.1 eV, or by 0.3 for an early metal's d and 0.7 for a metal's p."}, "notes": ["The DFT code projects the states on free atoms' orbitals, made orthogonal by Löwdin's method, and our own script averages over energy, so counts and shares are approximate.", "A shell's centre is the mean energy of the middle 80% of its filled states, over all its element's atoms, and its marks are the means around their 10% and 90% points. Its count includes its share of the bonds, so a formally empty shell has one too.", "What a shell has below the lowest energy that is counted, as in the 2s bands of N, O and F, is left out, so its count can be short.", "Energies are from the valence-band top, and states are counted down to −12 eV, or −17 for Cs 5p and K 3p. A shell may have gaps between its marks, so its centre is a mean and needn't be a level. Weight in a distant band can pull a mark far out, and the centre too.", "The U lowers the filled states of the shell that it acts on and raises the empty ones, so these figures depend on its size.", "In reality the 5f states of U are much changed by spin–orbit coupling and by correlation, which are left out, so their figures are only a rough guide.", "The shares of the highest filled and the lowest empty state are means over any states that are degenerate with them. Those within 0.3 eV can differ, since a flatter band nearby can outweigh that state.", "The empty d shell of Cs isn't projected on, so the other atoms' shares take in part of that weight.", "The d shell of U is wide enough to take in part of the neighbours' states, so its weight in the filled states can be too high.", "These states are calculated without spin–orbit coupling, which would split Cs 5p.", "The remaining notes are on the crystal's structure and ground state.", "The ground state's moments on uranium are the spins alone, without the orbital moments that spin–orbit coupling brings. The real moments on uranium, and their order, may be quite different, or they may vanish.", "In our tests on UO₂, CeO₂ and CeF₃, the gap in r²SCAN+U was about 1 to 3 eV too narrow (against the measured gaps in Chen and Kaltsoyannis, J. Phys. Chem. C 126, 11426, 2022; Lukens et al., Chemical Science, 2023; and Itoh et al., Journal of Luminescence, 2009).", "With spin–orbit coupling a gap in r²SCAN+U is usually too narrow, so it needn't be nearer the real one than the gap without.", "r²SCAN+U can choose the wrong magnetic order, or give one to a crystal that really has none."], "caution": "Some of these results are doubtful; see the notes after them.", "values": {"filled_shells": {"Cs 5p": {"electrons_per_atom": 5.9, "centre_eV": -10.17, "lower_mark_eV": -10.2, "upper_mark_eV": -9.4}, "K 3p": {"electrons_per_atom": 6.0, "centre_eV": -15.04, "lower_mark_eV": -15.2, "upper_mark_eV": -14.9}, "U 6d": {"electrons_per_atom": 0.9, "centre_eV": -6.84, "lower_mark_eV": -7.1, "upper_mark_eV": -6.5}, "U 5f": {"electrons_per_atom": 3.2, "centre_eV": -0.07, "lower_mark_eV": -3.5, "upper_mark_eV": 0.0}, "F 2p": {"electrons_per_atom": 5.6, "centre_eV": -6.31, "lower_mark_eV": -7.0, "upper_mark_eV": -5.8}}, "shares_within_0.3_eV_of_the_valence_band_top_percent": {"U 5f": 95, "F 2p": 3, "U 6d": 1, "the rest": 1}, "shares_within_0.3_eV_of_the_conduction_band_bottom_percent": {"U 5f": 5, "F 2p": 1, "the rest": 94}, "shares_of_the_highest_filled_state_percent": {"U 5f": 95, "F 2p": 3, "the rest": 1}, "shares_of_the_lowest_empty_state_percent": {"U 5f": 8, "the rest": 91}, "other_spins_edge_below_the_valence_band_top_eV": 5.73, "other_spins_edge_above_the_conduction_band_bottom_eV": 0.04, "top_and_bottom_have_opposite_spins": false}, "structure": {"cell": {"a": 6.714, "c": 17.222}, "sites": [["Cs", "3a", 0, 0, 0], ["K", "3a", 0, 0, 0.2204], ["K", "3a", 0, 0, 0.7332], ["U", "3a", 0, 0, 0.5189], ["F", "9b", 0.0332, 0.3397, 0.1275], ["F", "9b", 0.1056, 0.7119, 0.2777]], "relaxed_in": "r²SCAN+U (U = 1 eV on uranium)", "starting_structure": "a calculated one from the Alexandria database"}, "ground_state": {"method": "r²SCAN+U", "program": "dft", "energy_above_hull_meV_per_atom": 54, "magnetic_order": "ferromagnetic", "kind_of_order_is_decided_in_this_method": false}, "notes_on_the_results": {"notes": ["The highest energy at which Cs 5p holds most of the states is −10.08 eV, and the next band begins 2.95 eV above that. The highest energy at which K 3p holds most of the states is −14.88 eV, and the next band begins 4.65 eV above that.", "The rest of the states lies in shells that aren't named, such as most elements' outer s, or in no orbital, as between the atoms. At the conduction-band bottom it is so large that the named shells are a poor description. Most metals' empty p shells aren't projected on, so their neighbours' counts and shares take in part of that weight.", "The remaining notes are on the crystal's structure and ground state.", "The magnetic order is undecided, since the lowest states are too close to rank with confidence.", "The electrons with a U may settle in several states, and this is the lowest that a search found in this cell."]}, "run_times": {"this_property": ["r²SCAN+U single point with density of states (10 atoms, 6×6×6 k-mesh, 10×10×10 k-mesh for the density of states, spin-polarised): 1.8 min on 16 vCPUs (Intel Xeon)."]}}